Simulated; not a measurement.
{"formula": "Cu2AgAu2Zn2", "space_group": "C2/m", "property": "orbital make-up of the electronic states", "method": {"name": "r²SCAN, with Löwdin's projections of the states", "program": "our DFT code", "known_error": "In our tests on 61 crystals, our DFT code and VASP agreed within 0.05 eV on a centre and 1 point on a share nine times in ten, but another choice of orbitals often changes a share by 10 to 60% of itself, and typically moves a centre by 0.1 eV, or by 0.3 for an early metal's d and 0.7 for a metal's p."}, "notes": ["Our DFT code projects the states on free atoms' orbitals, made orthogonal by Löwdin's method, and our own script averages over energy, so counts and shares are approximate.", "A shell's centre is the mean energy of the middle 80% of its filled states, over all its element's atoms, and its marks are the means around their 10% and 90% points. Its count includes its share of the bonds, so a formally empty shell has one too.", "In our tests against measurement (in arXiv:1505.05245 and arXiv:2007.11150), r²SCAN put the d states of Zn and Cd 1.6 to 3.2 eV too high.", "Energies are from the Fermi level, and states are counted down to −12 eV, or −17 for Zn 3d. A shell may have gaps between its marks, so its centre is a mean and needn't be a level. Weight in a distant band can pull a mark far out, and the centre too.", "Densities of states are of both spins, and are converged to about 5%, except beside narrow peaks and in dips. Those at the Fermi level are averaged over about 0.1 eV, so beside a steep edge they take in its tail.", "These states are calculated without spin–orbit coupling, which would split Au 5d."], "caution": "Some of these results are doubtful; see the notes after them.", "values": {"filled_shells": {"Cu 3d": {"electrons_per_atom": 9.8, "centre_eV": -2.93, "lower_mark_eV": -4.5, "upper_mark_eV": -2.1}, "Ag 4d": {"electrons_per_atom": 9.9, "centre_eV": -5.05, "lower_mark_eV": -6.6, "upper_mark_eV": -3.4}, "Au 5d": {"electrons_per_atom": 9.8, "centre_eV": -4.91, "lower_mark_eV": -6.7, "upper_mark_eV": -2.9}, "Zn 3d": {"electrons_per_atom": 10.0, "centre_eV": -7.72, "lower_mark_eV": -8.0, "upper_mark_eV": -6.8}}, "states_at_the_fermi_level_per_eV_per_atom": 0.23, "mean_states_per_eV_per_atom_in_ranges_from_the_fermi_level": {"−1.5 to 0 eV": 0.3, "−0.3 to 0 eV": 0.25, "0 to 0.3 eV": 0.23, "0 to 1.5 eV": 0.25}, "shares_at_the_fermi_level_percent": {"Cu 3d": 9, "Au 5d": 7, "Ag 4d": 3, "Zn 3d": 1, "the rest": 82}, "states_at_the_fermi_level_per_eV_per_atom_of_its_element": {"Cu 3d": 0.07, "Ag 4d": 0.041, "Au 5d": 0.055, "Zn 3d": 0.006}}, "structure": {"cell": {"a": 8.76, "b": 3.78, "c": 6.296, "beta": 96.86}, "sites": [["Cu", "4i", 0.1313, 0, 0.4302], ["Ag", "2a", 0, 0, 0], ["Au", "4i", 0.2814, 0, 0.8238], ["Zn", "4i", 0.425, 0, 0.3046]], "relaxed_in": "r²SCAN", "starting_structure": "a calculated one from the Alexandria database"}, "ground_state": {"method": "r²SCAN", "program": "our DFT code", "energy_above_hull_meV_per_atom": 41, "magnetic_order": "none"}, "notes_on_the_results": {"notes": ["Within 1.5 eV of the Fermi level the density of states, per eV and atom and averaged over about 0.1 eV, is highest (0.35) at the lower end of that range. Within 1.5 eV of the Fermi level it is lowest (0.23) at the upper end of that range.", "The rest of the states lies in shells that aren't named, such as most elements' outer s, or in no orbital, as between the atoms. At the Fermi level it is so large that the named shells are a poor description. Most metals' empty p shells aren't projected on, so their neighbours' counts and shares take in part of that weight."]}, "run_times": {"this_property": ["Our DFT code, r²SCAN single point with density of states (7 atoms, 600 k-points, 3,971-point k-mesh for the density of states): 41 s on 16 vCPUs (AMD EPYC)."]}}